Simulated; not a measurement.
{"formula": "Sc2Mo3O12", "space_group": "Pbcn", "property": "spin–orbit splittings at the band edges", "method": {"name": "r²SCAN with spin–orbit coupling", "program": "dft", "known_error": "In our tests on 11 semiconductors with no atom heavier than tellurium, r²SCAN's split-off energies were typically 5% under the measured ones (in Carrier and Wei, arXiv:cond-mat/0403409), while its gaps are usually too narrow, and its spin splittings have had only one test against measurement (Sakano et al., arXiv:1205.3005)."}, "notes": ["The bands, and so the gap, were made self-consistent with spin–orbit coupling, with no atom moved.", "The crystal has an inversion, which with time reversal keeps every level twofold, so no band's spins are split.", "Coordinates of k are in the reciprocal axes of the conventional cell.", "The remaining notes are on the crystal's structure and ground state.", "In a wide-gap oxide of Ti, V, Nb, Ta, Mo or W, the gap in r²SCAN is typically 0 to 15% below the measured edge of absorption, by our tests."], "values": {"r²SCAN_gap_without_the_coupling_eV": 4.05, "r²SCAN_gap_with_the_coupling_eV": 4.05, "valence_top_at": "Γ", "conduction_bottom_at": "zone-boundary point k = (0, 0.5, 0)", "valence_spin_splitting_meV": 0, "valence_spin_splitting_coefficient_α_eV_Å": 0, "conduction_spin_splitting_meV": 0, "conduction_spin_splitting_coefficient_α_eV_Å": 0}, "structure": {"cell": {"a": 13.296, "b": 9.591, "c": 9.686}, "sites": [["Sc", "8d", 0.119, 0.2492, 0.0349], ["Mo", "4c", 0, 0.9753, 0.25], ["Mo", "8d", 0.1447, 0.3968, 0.3804], ["O", "8d", 0.0275, 0.3231, 0.4225], ["O", "8d", 0.0592, 0.13, 0.8749], ["O", "8d", 0.0909, 0.0824, 0.1706], ["O", "8d", 0.1402, 0.4216, 0.9074], ["O", "8d", 0.1709, 0.3638, 0.2049], ["O", "8d", 0.2386, 0.3226, 0.4859]], "relaxed_in": "r²SCAN", "starting_structure": "a calculated one from the Materials Project"}, "ground_state": {"method": "r²SCAN", "program": "dft", "energy_above_hull_meV_per_atom": 0, "magnetic_order": "none"}, "notes_on_the_results": {"notes": ["Without the coupling, neither edge is a threefold level that lies clear of the other bands, so no split-off energy is given."]}, "run_times": {"this_property": ["r²SCAN+SOC single point with band energies (68 atoms, 8 k-points, with a search for the band edges over many further k-points): 79 s on 16 vCPUs (AMD EPYC)."]}}